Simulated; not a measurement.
{"formula": "Li8NbO6", "space_group": "P-1", "property": "Bader charges", "method": {"name": "r²SCAN, with Bader's analysis of the density", "program": "our DFT code", "known_error": "In our tests on over 100 crystals, our DFT code's and VASP's mean charges of an element differed by 0.01 e in the median, and by about 0.3 e at most, in perchlorates, where our DFT code's match a calculation with all the electrons."}, "notes": ["Sites are numbered by element in the order of the structure's list, and are given only where an element's atoms differ by 0.05 e or more.", "A Bader charge is not an oxidation state: in a salt it's usually smaller, and in an alloy it also counts how the atoms share the space.", "Our own script averages the atoms' charges, and gives any maximum of the density on a bond between two like atoms of a non-metal or metalloid to those atoms.", "The remaining notes are on the crystal's structure and ground state.", "r²SCAN can choose the wrong magnetic order, or give one to a crystal that really has none."], "caution": "The crystal's structure or ground state is in some doubt; see the notes after the results.", "structure": {"cell": {"a": 5.332, "b": 5.453, "c": 5.923, "alpha": 91.19, "beta": 115.77, "gamma": 118.99}, "sites": [["Li", "2i", 0.1283, 0.2356, 0.637], ["Li", "2i", 0.263, 0.496, 0.3671], ["Li", "2i", 0.2999, 0.6317, 0.9748], ["Li", "2i", 0.4117, 0.8973, 0.6461], ["Nb", "1a", 0, 0, 0], ["O", "2i", 0.1298, 0.9057, 0.754], ["O", "2i", 0.1564, 0.7628, 0.2437], ["O", "2i", 0.4812, 0.3912, 0.2403]], "relaxed_in": "r²SCAN", "starting_structure": "a calculated one from the Materials Project"}, "values": {"mean_charges_e": {"Li": 0.88, "Nb": 2.39, "O": -1.57}, "charges_of_unlike_sites_e": {"O1": -1.53, "O2": -1.59, "O3": -1.59}, "mean_basin_volumes_Å3": {"Li": 2.9, "Nb": 10.5, "O": 16.0}}, "ground_state": {"method": "r²SCAN", "program": "our DFT code", "energy_above_hull_meV_per_atom": 57, "magnetic_order": "antiferromagnetic"}, "notes_on_the_results": {"notes": ["The remaining notes are on the crystal's structure and ground state.", "Without a U, the gap in r²SCAN of a compound with moments on an open d shell can be several times too narrow."]}, "run_times": {"this_property": ["Our DFT code, r²SCAN single point with Bader charges (30 atoms, 162 k-points, spin-polarised): 31 s on 16 vCPUs (AMD EPYC)."]}}